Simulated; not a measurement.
{"formula": "CdCO3", "space_group": "R-3c", "property": "quasiparticle band gap", "method": {"name": "G₀W₀ from r²SCAN, without phonons or spin–orbit coupling, but for the values that name the coupling", "program": "dft", "known_error": "In our tests on 25 oxides such as SnO₂, CaO and LaAlO₃, G₀W₀ from r²SCAN missed 12 measured band gaps by 0.4 eV on average, either way, and lay 0.3 above 13 edges of absorption."}, "notes": ["For the gap with spin–orbit coupling, each band edge is moved as the coupling moves it in r²SCAN.", "Excitons absorb light below this gap: by some tens of meV in a covalent semiconductor, by up to several tenths of an eV in an oxide, and by 1 to 4 eV where molecular ions or separate groups, such as NO₂⁻ or VO₄³⁻, hold them.", "The DFT code gives the quasiparticle levels, and our own scripts extrapolate them in plane waves and k-points and interpolate them onto a denser mesh of k-points.", "Coordinates of k are in the reciprocal axes of the conventional cell."], "structure": {"cell": {"a": 4.944, "c": 16.296}, "sites": [["Cd", "6b", 0, 0, 0], ["C", "6a", 0, 0, 0.25], ["O", "18e", 0.2601, 0, 0.25]], "relaxed_in": "r²SCAN", "starting_structure": "a measured one from the Crystallography Open Database"}, "values": {"band_gap_eV": 5.65, "gap_type": "indirect", "valence_top_at": "zone-boundary point k = (0, 0.5, 1)", "conduction_bottom_at": "Γ", "least_direct_gap_eV": 6.56, "least_direct_gap_at": "Γ", "numerical_error_eV": 0.08, "quasiparticle_weight_at_valence_top": 0.79, "quasiparticle_weight_at_conduction_bottom": 0.85, "gap_between_the_same_states_in_r²SCAN_eV": 3.47, "gap_between_the_same_states_with_bare_exchange_eV": 13.6, "band_gap_with_spin_orbit_eV": 5.65, "least_direct_gap_with_spin_orbit_eV": 6.54}, "ground_state": {"method": "r²SCAN", "program": "dft", "energy_above_hull_meV_per_atom": 0, "band_gap_eV": 3.47, "magnetic_order": "none"}, "notes_on_the_results": {"notes": ["On 64 k-points, with the screening and the empty bands cut off at 100 eV, G₀W₀'s gap is an unconverged 5.09 eV. Extrapolating the mesh, from 32 and 64 points, changes that by 0.00 eV. Extrapolating the basis, by runs with harder PAW files and cutoffs of up to 400 eV on a coarser mesh, and by a remainder that is fitted to higher cutoffs in small cells, changes it by +0.57 eV. The numerical error is about ±0.08 eV, mostly from the basis.", "Spin–orbit coupling changes r²SCAN's gap by under 0.02 eV."]}, "run_times": {"this_property": ["G₀W₀@r²SCAN quasiparticle energies with their ground state, 5 runs (10 atoms): from 4 s (4 k-points, 303 bands, 100 eV screening cutoff) to 17 s (4 k-points, 1,137 bands, 260 eV screening cutoff) on 4 vCPUs (AMD EPYC), summing to 53 s.", "G₀W₀@r²SCAN quasiparticle energies with their ground state (10 atoms, 4 k-points, 2,131 bands, 400 eV screening cutoff): 16 s on 16 vCPUs (AMD EPYC).", "r²SCAN single point with band energies (10 atoms, 108 k-points, bands at 9 k-points): 5 s on 4 vCPUs (AMD EPYC).", "r²SCAN+SOC single point with band energies (10 atoms, 108 k-points, with a search for the band edges over many further k-points): 7 s on 16 vCPUs (AMD EPYC).", "Together these used 10 vCPU-minutes."]}}